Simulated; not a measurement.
{"formula": "GaTi3VSe8", "space_group": "R3m", "property": "relaxed structure and formation energy", "method": {"name": "r²SCAN", "program": "dft", "known_error": "On magnetic metals in our tests, it missed measured formation enthalpies by 0.08 eV per atom and volumes by 2% on average. Its competing phases and elements may have used any of our builds. Put on one zero, their energies agreed within 0.13 meV per atom in nine of ten, but about one magnetic run in fifty ended in another state."}, "notes": ["A learned potential took the relaxation's first steps, and DFT finished it. No distortion of lower symmetry was looked for, except any that an order of spins or orbitals brings, so the crystal may be unstable against one.", "The hull is built from a list of measured and predicted phases of these elements, in the same method. Most of those were relaxed by a learned potential and then loosely by DFT, which in a few left the potential's cell as it was.", "In our tests the cohesive energies of 22 transition metals missed by 0.4 eV per atom on average, and a compound carries its elements' errors in proportion.", "A label such as Se1 counts that element's sites, in the structure's order.", "Our list of phases has no other structure of this formula, so none was compared.", "r²SCAN can give a metal moments that are too large, or that the real one lacks, and can choose the wrong order."], "caution": "Some of these results are doubtful; see the notes after them.", "structure": {"cell": {"a": 7.385, "c": 18.069}, "sites": [["Ga", "3a", 0, 0, 0], ["Ti", "9b", 0.1484, 0.8516, 0.4616], ["V", "3a", 0, 0, 0.6036], ["Se", "3a", 0, 0, 0.3698], ["Se", "3a", 0, 0, 0.8649], ["Se", "9b", 0.1517, 0.8483, 0.705], ["Se", "9b", 0.1603, 0.8397, 0.2019]], "relaxed_in": "r²SCAN", "before_relaxation": {"source": "a guess, made by putting other elements into another crystal's structure, and relaxing or resizing it with learned potentials", "space_group": "R3m", "cell": {"a": 7.437, "c": 18.082}, "sites": [["Ga", "3a", 0, 0, 0], ["Ti", "9b", 0.1483, 0.8517, 0.4615], ["V", "3a", 0, 0, 0.6093], ["Se", "3a", 0, 0, 0.3713], ["Se", "3a", 0, 0, 0.8649], ["Se", "9b", 0.1526, 0.8474, 0.7068], ["Se", "9b", 0.1626, 0.8374, 0.2029]]}}, "values": {"formation_energy_eV_per_atom": -1.18, "energy_above_hull_meV_per_atom": 0, "cohesive_energy_eV_per_atom": 4.39, "band_gap_eV": 0.0, "states_at_fermi_level_per_eV_per_atom": 0.19, "unenhanced_sommerfeld_coefficient_mJ_per_K2_per_mol_of_atoms": 0.45, "density_g_per_cm3": 5.23, "volume_Å3_per_atom": 21.88, "magnetic_order": "ferromagnetic", "kind_of_order_is_decided_in_this_method": false, "net_moment_μB_per_formula_unit": 2.0, "dimensions_of_bonding": 3, "is_polar": true, "nearest_neighbours_Å": {"Ga–Se": 2.43, "Ti–Se": 2.46, "V–Se": 2.53}, "neighbours": {"Ga": "4 Se (3 at 2.43 and 1 at 2.44 Å) [GaSe₄ tetrahedron]", "Ti": "6 Se at 2.46 to 2.72 Å, 1 V at 3.19 Å and 2 Ti at 3.29 Å [TiSe₆ octahedron, uneven bonds, angles 76 to 102°]", "V": "6 Se (3 at 2.53 and 3 at 2.67 Å) and 3 Ti at 3.19 Å [VSe₆ octahedron, angles 78 to 98°]", "Se1": "3 Ti at 2.52 Å", "Se2": "1 Ga at 2.44 Å and 3 Ti at 2.68 Å", "Se3": "1 Ga at 2.43 Å, 1 V at 2.67 Å and 2 Ti at 2.72 Å", "Se4": "2 Ti at 2.46 Å and 1 V at 2.53 Å"}, "lowest_mixture_of_other_formulas": [{"formula": "Ti4VSe8", "space_group": "C2/m", "share_of_atoms": 0.333, "formation_energy_eV_per_atom": -1.308, "structure_is_by_analogy": true}, {"formula": "GaTi2V2Se8", "space_group": "Imm2", "share_of_atoms": 0.333, "formation_energy_eV_per_atom": -1.118, "structure_is_by_analogy": true}, {"formula": "TiSe2", "space_group": "P-3m1", "share_of_atoms": 0.231, "formation_energy_eV_per_atom": -1.297, "structure_is_from": "the Materials Project"}, {"formula": "GaSe", "space_group": "P6_3/mmc", "share_of_atoms": 0.103, "formation_energy_eV_per_atom": -0.693, "structure_is_from": "the Materials Project"}], "energy_above_that_mixture_meV_per_atom": -1}, "notes_on_the_results": {"notes": ["The states at the Fermi level are averaged over about 0.1 eV. Its bands overlap so little that this average may be what gives it most of them, so they and the Sommerfeld coefficient are only rough.", "Through its 4 Se, Ga shares corners with 9 Ti and 3 V. Through its 6 Se, Ti shares edges with 4 Ti and 2 V, and corners with 3 Ga. Through its 6 Se, V shares edges with 6 Ti, and corners with 3 Ga.", "The formation energy is relative to α-Ga, ω-Ti (lower in r²SCAN than its usual form), bcc V and trigonal Se.", "The relaxed crystal is itself among the listed phases, one built by analogy with a form of GaCr₃VSe₈.", "The magnetic order is undecided, since the lowest states are too close to rank with confidence.", "The V ions lie on a symmetry axis and, by a rough count from the net moment, may have their d level partly filled. Uniform strains that split it led to no clearly lower state, but no run started from a Jahn–Teller distortion that alternates from ion to ion. So r²SCAN could have missed a gap that needs such a distortion, or an order of the orbitals or charges.", "It has no gap, as the valence and conduction bands overlap, by at least 0.15 eV.", "Its bands, in r²SCAN, touch or overlap only slightly, and that functional can close a real gap."]}, "run_times": {"relaxation_and_ground_state": ["The learned potential PET-OMat, first guess at the structure, which DFT may not use (13 atoms): 9 s on 4 vCPUs (AMD EPYC).", "r²SCAN single point, 7 runs (13 atoms): from 15 s (5×5×5 k-mesh, light settings) to 26 s (128 k-points, spin-polarised, light settings) on 4 vCPUs (AMD EPYC), summing to 2.5 min.", "r²SCAN single point, 6 runs (spin-polarised): from 18 s (26 atoms, 64 k-points, light settings) to 74 s (26 atoms, 200 k-points) on 16 vCPUs (AMD EPYC), summing to 3.5 min.", "r²SCAN relaxation (13 atoms, 5×5×5 k-mesh, spin-polarised, 6 steps): 24 s on 16 vCPUs (AMD EPYC).", "r²SCAN single point with band energies, 4 runs (13 atoms, 400 k-points, spin-polarised): from 25 s (bands at 11 k-points) to 1.9 min (bands at 290 k-points) on 16 vCPUs (AMD EPYC), summing to 3.5 min.", "Together these used 2.1 vCPU-hours."]}}